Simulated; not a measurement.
{"formula": "InCrO4", "space_group": "Cmcm", "property": "Bader charges", "method": {"name": "r²SCAN+U (U = 1 eV on Cr), with Bader's analysis of the density", "program": "our DFT code", "known_error": "In our tests on over 100 crystals, our DFT code's and VASP's mean charges of an element differed by 0.01 e in the median, and by about 0.3 e at most, in perchlorates, where our DFT code's match a calculation with all the electrons."}, "notes": ["Sites are numbered by element in the order of the structure's list, and are given only where an element's atoms differ by 0.05 e or more.", "A Bader charge is not an oxidation state: in a salt it's usually smaller, and in an alloy it also counts how the atoms share the space.", "Our own script averages the atoms' charges, and gives any maximum of the density on a bond between two like atoms of a non-metal or metalloid to those atoms.", "The remaining notes are on the crystal's structure and ground state.", "r²SCAN+U can choose the wrong magnetic order, or give one to a crystal that really has none."], "caution": "The crystal's structure or ground state is in some doubt; see the notes after the results.", "structure": {"cell": {"a": 5.728, "b": 8.249, "c": 6.678}, "sites": [["In", "4a", 0, 0, 0], ["Cr", "4c", 0, 0.3634, 0.25], ["O", "8f", 0, 0.2596, 0.0391], ["O", "8g", 0.2411, 0.9787, 0.25]], "relaxed_in": "r²SCAN+U (U = 1 eV on Cr)", "starting_structure": "a calculated one from the Open Quantum Materials Database"}, "values": {"mean_charges_e": {"In": 2.05, "Cr": 2.13, "O": -1.04}, "charges_of_unlike_sites_e": {"O1": -0.94, "O2": -1.14}, "mean_basin_volumes_Å3": {"In": 11.7, "Cr": 7.8, "O": 14.9}}, "ground_state": {"method": "r²SCAN+U", "program": "our DFT code", "energy_above_hull_meV_per_atom": 73, "magnetic_order": "antiferromagnetic", "kind_of_order_is_decided_in_this_method": false}, "notes_on_the_results": {"notes": ["The remaining notes are on the crystal's structure and ground state.", "The magnetic order is undecided, since the lowest states are too close to rank with confidence.", "The gap depends on the order: in r²SCAN+U and on the same k-points, another state, with a net moment of 1.0 μB per formula unit, has a gap that is 0.37 eV narrower.", "In our tests on oxides of tetravalent or pentavalent Cr, so narrow a gap in r²SCAN with a U was typically a quarter of HSE06's. So it may be several times too narrow, though the only one that we could set against measurement was too wide."]}, "run_times": {"this_property": ["Our DFT code, r²SCAN+U single point with Bader charges (12 atoms, 240 k-points, spin-polarised): 88 s on 4 vCPUs (AMD EPYC)."]}}